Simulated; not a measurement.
{"film": "amorphous In–Zn oxide (In:Zn = 2:1)", "defect": "an oxygen vacancy", "series": "Oxygen vacancies in amorphous In–Zn oxide (In:Zn = 2:1), from site to site", "method": "Plane-wave PAW DFT in our DFT code, at the one k-point (¼, ¼, ¼) and at the film's own fixed lattice. r²SCAN found the structures, with the middle of a smooth cutoff at 330 eV in the searches and then at 540 eV. HSE06, DD-PBE0 and HISS are single points at those structures, at 510 eV. DD-PBE0 has 1/ε∞ = 0.246 of exact exchange, by the film's calculated ε∞, and HISS is a double range-separated hybrid. An even number of electrons was relaxed without spin, and then tested for a lower magnetic state in r²SCAN, but in the hybrids only at saddles with a narrow gap. \"HSE06, relaxed\" is no single point, but has each structure converged again in HSE06. At each charge DFT relaxed starting structures about the site, and for a full shell that stayed there a learned potential proposed more. The lowest form at the site was taken, which needn't be the lowest in the cell. Where hops were searched, it then settled, step by step, into any lower minimum that it reaches with its electrons kept, either over less than 0.2 eV or, if that minimum is no hop away, by a way no higher than its lowest hop. Values are for the settled form unless they say otherwise. A vacancy lies at that O site of the perfect film which is left over when all O are matched to those by the least movement, so it can move while trapped electrons stay on some of the same metals. An ionised one often settles at another site, and its main level then includes that move. Annealing, which wasn't done, would let an ionised one find lower sites and the glass close up further about it, and so raise its levels. A formation energy has the Fermi level at the conduction edge, counts O from ½O₂ and H from ½H₂ at rest, and has Kumagai and Oba's correction for a charge's images. A level (q/q′) is the Fermi level at which those charges tie. Levels are counted from the same method's conduction edge in the perfect cell, with its atoms at rest, so a negative one is in the gap and a positive one in the band. That edge is at Γ, from a 2×2×2 mesh. Electrons that spread over more than a quarter of the atoms are the band's, and give no value. Atoms' shares and charges, lengths and harmonic wavenumbers are r²SCAN's. A free energy adds the ideal gas and three modes for each atom that comes or goes, and no other change in the film's vibrations or edges. To see whether the glass itself had relaxed, each full shell's form was undone, with any missing O put back in the best of up to 25 holes. A form one hop away wasn't, and may include such a gain. It's the end of one of the lowest few hops, and others may end lower. In, Ga and Zn count as bonded to O within 2.65, 2.35 and 2.5 Å, and to H within 2.45, 2.2 and 2.25. A bond to O is broken or made if it passes that by 0.15 Å on both sides. Coordinates are in Å from the O, the vacant site, the H or the middle of two H.", "film's_making": "The film is modelled by 8 cubic, periodic and stoichiometric cells of 168 atoms, with no surface and no hydrogen of their own. A learned potential cooled each from a melt, at 30 K/ps from 1,900 to 700 K, at no pressure. Most compositions were cooled more slowly, but those like this one then tend to crystallise. r²SCAN relaxed the cells to zero pressure, though a cube keeps a shear stress of about 1 GPa, and aged them: it put a vacancy (neutral, and +2) or a proton at each O, or a hydride beside each metal atom, relaxed, undid that and relaxed again, and kept any form that was over 0.04 eV lower with no O–O or metal–metal bond. A wider search can still find lower ones. A sputtered or ALD film isn't made so, and its structure may differ.", "known_errors": "At 34 sites r²SCAN's search was repeated with twice the effort and another seed. Of their 60 forms, 49 kept their energy within 0.05 eV. Seven came out lower, by up to 0.4 eV (about 30% of r²SCAN's gap), and four higher, by up to 0.75. Forms in five compositions were relaxed again in cells eight times as large, in r²SCAN at the lower cutoff and with no new search. Some bare vacancies then gave their electrons to the band, and fell by 0.4 to 1.5 eV (30% of r²SCAN's gap or more), so the small cell can hold forms that a film wouldn't. They were all three neutral ones whose filled level lay within 0.3 eV of the conduction edge, three of 13 from there to 0.7, and seven of nine at +1 within 0.6, but none of 13 deeper forms. With electrons kept at the defect, 39 levels moved by 0.05 eV (root mean square; 4% of that gap), and 81 formation energies by 0.06, but 20 others, in which more than five atoms move over 0.5 Å, by 0.18 (15%). At the same structures, 16 r²SCAN levels differed in VASP by 0.04 eV, and 40 formation energies by 0.07 (root mean squares; 3 and 5% of the gap). From each method's conduction edge, 29 levels lay on average 0.57 eV higher in r²SCAN than in the RPA with G₀W₀'s edge, and 0.40 higher in HSE06 (19 and 14% of G₀W₀'s gap). DD-PBE0's and HISS's differed from the RPA's by 2 and 5% of it (root mean squares), though their gaps are 17% wider. Where the ionised vacancy barely stays at its site, how far it settles depends on the search. ", "lab_check": "We found no measured thermodynamic level or formation energy of this defect in an amorphous film, so those and their trends with composition are unchecked. In crystalline ZnO, each method makes the vacancy deep, with no stable +1 charge, as is observed. Its filled level's depth there was 32% (1.0 eV) less than its absorption peak's energy in HSE06, which misses our bar of 0.8 eV, and 9 to 11% less in DD-PBE0 and HISS. With no bar set, 53 neutral vacancies' filled levels in amorphous InGaZnO₄ were compared with the mean optical depths of states in two sorts of transistor, which were put down to vacancies only by comparison with DFT. On average HSE06's were 17 and 31% too shallow, DD-PBE0's 36 and 13% too deep, and HISS's within 15%. HSE06's gap of amorphous InGaZnO₄ is 21% under measured ones, and DD-PBE0's and HISS's are 8 to 9% over.", "cell": {"atoms": "In48 Zn24 O96", "side_Å": 13.03, "film's_density_g/cm³": 6.48}, "site": "cell 3, site 115 (In3Zn), an O that was chosen at random, apart from its cell's others", "that_O_in_the_perfect_film": {"its_metals_(and_how_many_O_each_has)": "Zn at 1.93 Å (4 O), In at 2.19 Å (5 O), In at 2.20 Å (5 O), In at 2.20 Å (5 O)", "Bader_charge_e": -1.26, "electron's_potential_energy_over_the_mean_at_O_eV": -0.73, "atoms_within_3.5_Å_xyz": "O 0.00 0.00 0.00; Zn 1.06 -0.56 -1.52; In 0.53 2.12 -0.19; In 0.71 -0.87 1.89; In -2.11 0.37 -0.49; O 2.34 1.06 -0.70; O -1.53 2.40 -0.15; O -1.60 1.07 2.32; O -0.12 -2.77 1.32; O -2.77 -1.41 0.28; O 2.16 -2.14 -1.46"}, "cell's_gap_eV": {"r²SCAN": 0.89, "HSE06": 1.87, "DD-PBE0": 2.52, "HISS": 2.75, "HSE06, relaxed": 1.94}, "calculated_static_permittivity_in_the_correction": 14.2, "charges": [{"charge": "+2", "starting_structures": "26, of which 6 went to another place or bonding", "film's_change": {"furthest_move": "In by 1.41 Å", "move_over_0.5_Å": "5 In, 12 O and 2 Zn", "bonds_broken": "11 In–O and 2 Zn–O", "bonds_made": "12 In–O and 1 Zn–O"}, "atoms_within_3.5_Å_xyz": "Zn 1.27 -0.48 -1.66; O -0.84 0.61 1.96; O 1.99 1.04 -0.70; In 0.79 -0.82 2.14; In -2.37 0.83 0.00; O -1.23 2.32 -0.72; O -0.16 -2.55 1.27; In 0.66 2.92 -0.21; O -2.82 -1.08 0.59; O 2.09 -2.20 -1.40", "of_which_the_images'_correction_in_r²SCAN_eV": 0.2, "a_lower_form_one_hop_away": {"hop": "the vacancy moves", "barrier_in_r²SCAN_eV": 0.39, "formation_energy_eV": {"r²SCAN": 1.72, "HSE06": 1.88, "DD-PBE0": 2.46, "HISS": 2.96, "HSE06, relaxed": 1.94}}}, {"charge": "+1", "starting_structures": "5, of which 5 gave electrons to the conduction band", "no_form": "r²SCAN found none here, and the hybrids weren't tried."}, {"charge": "0", "starting_structures": "35, of which 7 gave electrons to the conduction band", "trapped_electrons": {"of_the_highest_filled_level": "In with 3 O has 20% (and gains 0.67 e), Zn with 3 O has 19% (and gains 0.42 e)", "closest_of_those_metals": "In–Zn at 2.58 Å, against 3.46 in the perfect film"}, "film's_change": {"furthest_move": "O by 0.97 Å", "move_over_0.5_Å": "6 O and 3 In", "bonds_broken": "5 In–O", "bonds_made": "5 In–O"}, "atoms_within_3.5_Å_xyz": "Zn 0.79 -0.51 -1.50; In -1.60 0.25 -0.88; O 2.00 1.07 -0.60; O -0.74 0.63 2.18; In 0.83 -0.81 2.16; In 0.45 2.71 -0.06; O -1.65 2.32 -0.11; O -0.18 -2.58 1.34; O -2.73 -1.17 0.12; O 1.97 -2.09 -1.37", "trapped_electrons'_Kohn–Sham_level_eV": {"r²SCAN": -0.37, "HSE06": -0.91, "DD-PBE0": -1.54, "HISS": -1.41, "HSE06, relaxed": -1.0}, "formation_energy_eV": {"HISS": 3.52}}], "level_(+2/0)_from_the_conduction_edge_eV": {"HSE06": 0.24, "DD-PBE0": -0.04, "HISS": -0.1, "HSE06, relaxed": 0.22}, "that_level_with_the_lower_forms_one_hop_away_eV": {"HSE06": 0.58, "DD-PBE0": 0.29, "HISS": 0.28, "HSE06, relaxed": 0.55}, "stable_charge_at_the_conduction_edge,_before_any_hop": {"r²SCAN": "+2", "HSE06": "+2", "DD-PBE0": "0", "HISS": "0", "HSE06, relaxed": "+2"}, "those_methods_agree_on_it": false, "notes": ["At charge +2, the film doesn't go back once the defect is undone, but in r²SCAN stays 0.07 eV over where it began.", "In DD-PBE0 and HISS, the other charge is the stable one after that hop."], "note_on_the_runs": "A run of rough relaxations has up to four, with the time of all and the steps of the longest.", "run_times": ["rough r²SCAN relaxations of a search, in our DFT code, 21 runs (167 to 168 atoms): 55 to 910 s each on 4 vCPUs (AMD EPYC).", "relaxations with a learned potential, and not DFT, 2 runs (167 atoms): 6 to 7 s each on one shared H100.", "rough r²SCAN relaxations of a search, in our DFT code, 22 runs (167 to 168 atoms): 58 to 736 s each on 8 vCPUs (AMD EPYC, Intel Xeon).", "r²SCAN relaxation and single point, in our DFT code, 5 runs (167 to 168 atoms): 156 to 226 s each on 8 vCPUs (AMD EPYC).", "single points in HSE06, DD-PBE0, HISS, with the search for lower states, in our DFT code, 3 runs (167 to 168 atoms): 38 to 50 s each on one H200.", "HSE06 relaxation and single point, in our DFT code, 3 runs (167 to 168 atoms): 24 to 26 s each on one H200.", "the molecule O₂ in each method, in our DFT code (2 atoms): 246 s on 8 vCPUs (AMD EPYC).", "r²SCAN force constants by finite differences, in our DFT code (168 atoms): 174 s on 8 vCPUs (AMD EPYC).", "single points in r²SCAN, HSE06, DD-PBE0, HISS, with the search for lower states, in our DFT code (168 atoms): 136 s on one H200.", "single points in HSE06, with the search for lower states, in our DFT code (168 atoms): 44 s on one H200."]}